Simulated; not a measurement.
{"formula": "CoTh6Cl15", "space_group": "Im-3m", "property": "band gap", "method": {"name": "HSE06, without phonons or spin–orbit coupling, but for the values that name the coupling", "program": "dft", "known_error": "In our tests on eight compounds of Cr, Fe, Co or Ni without moments, HSE06's gap was always wider than the measured one, by 0.5 to 2.3 eV, about as much as it lay above plain r²SCAN's."}, "notes": ["If this gap lies between the filled and the empty d levels of Co, HSE06 may overstate it, since in pyrite it sets such levels over 1 eV farther apart than GW does (Zhang and Jiang, 2021, Front. Chem. 9, 747972).", "The change that spin–orbit coupling makes to the gap is from HSE06 made self-consistent with it."], "structure": {"cell": {"a": 11.107}, "sites": [["Co", "2a", 0, 0, 0], ["Th", "12e", 0.2461, 0, 0], ["Cl", "6b", 0, 0.5, 0.5], ["Cl", "24h", 0, 0.2512, 0.2512]], "relaxed_in": "r²SCAN+rVV10", "starting_structure": "a calculated one from the Alexandria database"}, "values": {"band_gap_eV": 1.42, "gap_type": "direct", "valence_top_at": "Γ", "conduction_bottom_at": "Γ", "least_direct_gap_eV": 1.42, "band_gap_with_spin_orbit_eV": 1.16, "least_direct_gap_with_spin_orbit_eV": 1.16}, "ground_state": {"method": "r²SCAN+rVV10", "program": "dft", "energy_above_hull_meV_per_atom": 0, "band_gap_eV": 0.94, "band_gap_with_spin_orbit_eV": 0.71, "magnetic_order": "none"}, "run_times": {"this_property": ["HSE06 single point with band energies (22 atoms, 3×3×3 k-mesh, bands at 3 k-points): 54 s on 16 vCPUs (Intel Xeon).", "HSE06 single point, 2 runs (22 atoms): 19 s (2×2×2 k-mesh) and 45 s (3×3×3 k-mesh) on 16 vCPUs (Intel Xeon).", "HSE06+SOC single point (22 atoms, 2×2×2 k-mesh): 80 s on 32 vCPUs (Intel Xeon).", "Together these used 74 vCPU-minutes."]}}